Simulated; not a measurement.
{"formula": "Tl3CeU2Se6", "space_group": "C2/m", "property": "Bader charges", "method": {"name": "r²SCAN+rVV10, with Bader's analysis of the density", "program": "our DFT code", "known_error": "In our tests on over 100 crystals, our DFT code's and VASP's mean charges of an element differed by 0.01 e in the median, and by about 0.3 e at most, in perchlorates, where our DFT code's match a calculation with all the electrons."}, "notes": ["A Bader charge is not an oxidation state: in a salt it's usually smaller, and in an alloy it also counts how the atoms share the space.", "Our own script averages the atoms' charges, and gives any maximum of the density on a bond between two like atoms of a non-metal or metalloid to those atoms.", "The values leave out spin–orbit coupling.", "The remaining notes are on the crystal's structure and ground state.", "r²SCAN leaves the 4f electron of trivalent Ce at the Fermi level, which can make an insulator a metal. A partly filled 4f shell has several states in r²SCAN, and a calculation can end in one that is up to 0.1 eV per atom above the lowest.", "A partly filled 5f shell has several states in r²SCAN, and a calculation can end in one that is up to 0.1 eV per atom above the lowest, with another gap and another ranking of the magnetic orders.", "The ground state's moments on uranium are the spins alone, without the orbital moments that spin–orbit coupling brings. The real moments on uranium, and their order, may be quite different, or they may vanish.", "r²SCAN puts the filled 5f levels of uranium too high and the empty ones too low, so the real gap may be much wider than r²SCAN's.", "With spin–orbit coupling a gap in r²SCAN+rVV10 is usually too narrow, so it needn't be nearer the real one than the gap without.", "r²SCAN+rVV10 can choose the wrong magnetic order, or give one to a crystal that really has none."], "caution": "The crystal's structure or ground state is in some doubt; see the notes after the results.", "structure": {"cell": {"a": 7.414, "b": 12.84, "c": 8.063, "beta": 107.85}, "sites": [["Tl", "2a", 0, 0, 0], ["Tl", "4g", 0, 0.3343, 0], ["Ce", "2d", 0, 0.5, 0.5], ["U", "4h", 0, 0.1671, 0.5], ["Se", "4i", 0.2326, 0, 0.7107], ["Se", "8j", 0.2395, 0.3313, 0.7125]], "relaxed_in": "r²SCAN+rVV10", "starting_structure": "a calculated one from the Alexandria database"}, "values": {"mean_charges_e": {"Tl": 0.55, "Ce": 1.75, "U": 1.83, "Se": -1.18}, "mean_basin_volumes_Å3": {"Tl": 31.5, "Ce": 21.6, "U": 22.7, "Se": 34.0}}, "ground_state": {"method": "r²SCAN+rVV10", "program": "our DFT code", "energy_above_hull_meV_per_atom": 9, "magnetic_order": "antiferromagnetic"}, "notes_on_the_results": {"notes": ["The remaining notes are on the crystal's structure and ground state.", "The ground state's band edges weren't searched for again with spin–orbit coupling, so its gap with that may be too wide."]}, "run_times": {"this_property": ["Our DFT code, r²SCAN+rVV10 single point with Bader charges, with its SCF unconverged (24 atoms, 72 k-points, spin-polarised): 6.7 min on 16 vCPUs (AMD EPYC).", "Our DFT code, r²SCAN+rVV10 single point with Bader charges (24 atoms, 72 k-points, spin-polarised): 21 min on 32 vCPUs (Intel Xeon).", "Together these used 13 vCPU-hours."]}}